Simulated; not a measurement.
{"subject": "Segregation of Cu in place of Al to the metastable form of the Σ5 (310)[001] symmetric tilt boundary of CuAl2 (θ phase)", "series": ["Guests in place of Al at the metastable form of the Σ5 (310)[001] symmetric tilt boundary of CuAl2 (θ phase), in which the guest changes", "Cu in place of Al at the grain boundaries of CuAl2 (θ phase), in which the boundary changes"], "method": "Plane-wave PAW r²SCAN, at a cutoff of 450 eV, with no spin–orbit coupling, zero-point energy or entropy. The periodic cell has 168 sites and one guest for every 0.91 nm² of the boundary, 9.6 Å from its images. Its size is fixed, and its second boundary, whose atoms are held, is 13.4 Å away. The learned potential PET-MAD proposed forms at the boundary from 84 starts. r²SCAN relaxed 11 of those forms, mostly the likeliest to be lowest. The perfect crystal, in a cell of 96 sites, was searched likewise. A guest beside a vacancy wasn't tried, and a large one may lie lower there. Relaxations ran to 0.015 eV/Å, looser than the program's default, on 4 k-points with a Gaussian smearing of 0.25 eV. Each energy is a single point on 23 k-points, at a smearing of 0.15 eV, with a search for lower electronic states, extrapolated to no smearing. In those the program solves a few k-points and interpolates to the rest, which isn't its default, and the search's trials take a coarser mesh. The other cells' meshes are about as dense. The other methods are such single points on r²SCAN's lowest structures, scaled to their own volume of CuAl2: PBEsol (360 eV, lengths × 1.0011) and RPBE (360 eV, lengths × 1.0199). Neighbours are an element's atoms up to 1.25 times as far as its nearest. A Bader charge is left out where the program warned that the basins are ill-defined. A segregation energy is a form's energy less that of the guest's lowest form in the perfect crystal, so a negative one means that the boundary binds it. Whether the guest would dissolve or precipitate isn't tested.", "known_errors": "In our tests on 6 cases in conducting compounds, twice the area moved the lowest segregation energy by 0.03 eV on average (3% of the mean size, and at most 0.05 eV), and the change in the work of separation by 0.02 eV on average (2% of the mean size, and at most 0.03 eV). Harder searches on other potentials found a form over 0.05 eV lower, in the bulk or at the boundary, in 1 of 20 random cases, and on the faces in 1 of 20. The wider cells were of NiAl, RuAl and TiN, the searches were in those, ZrN and TaN, and neither had a silicide or an antisite.", "lab_check": "Too few measurements could be compared to pass or fail our segregation energies in conducting compounds. Against the only one, a loosely measured free energy in NiAl, r²SCAN bound the guest too strongly, by 438% of the measured size.", "clean_boundary": {"method": "r²SCAN", "crystal": "θ phase", "sigma": 5, "disorientation_deg": 36.87, "energy_J_m2": 0.562, "excess_volume_A": 0.13, "work_of_separation_J_m2": 2.14, "roomiest_hole_radius_A": 2.15, "roomiest_hole_radius_in_the_bulk_A": 1.85, "repeat_in_coincidence_cells": 1, "found_by": "A search of 3,098 trials on interatomic potentials, ranked by the learned PET-MAD, varied the grains' slide, the boundary's number of atoms and its repeat, at the crystal's composition. r²SCAN relaxed the lowest candidates, and this is the lowest of those that ended soundly, or the simplest that ties with it. "}, "in_the_perfect_crystal": [{"form": "in place of Al", "r²SCAN": {"site_without_the_guest": {"neighbours": "4 Cu at a mean 2.56 Å and 11 Al at a mean 3.04 Å", "Voronoi_volume_A3": 15.6}, "guest_to_neighbours_A": {"Cu": [2.57, 2.57, 2.57, 2.57], "Al": [2.62, 2.72, 2.73, 3.05, 3.06, 3.06, 3.06, 3.12, 3.12, 3.21, 3.21]}, "guest_Voronoi_volume_A3": 15.1, "largest_move_of_the_host_A": 0.12, "guest_Bader_charge_e": -0.35}}], "at_the_boundary": [{"form": "in place of Al, on the plane (the tightest site)", "such_places_per_nm2": 2.2, "r²SCAN": {"site_without_the_guest": {"neighbours": "4 Cu at a mean 2.40 Å and 8 Al at a mean 2.79 Å", "Voronoi_volume_A3": 13.1}, "guest_to_neighbours_A": {"Cu": [2.4, 2.4, 2.42, 2.42], "Al": [2.6, 2.65, 2.65, 2.67, 2.68, 2.68, 2.72, 2.99]}, "guest_Voronoi_volume_A3": 12.3, "largest_move_of_the_host_A": 0.18, "guest_Bader_charge_e": -0.84, "segregation_energy_eV": -0.75}}, {"form": "in place of Al, 1.5 Å from the plane", "such_places_per_nm2": 2.2, "r²SCAN": {"site_without_the_guest": {"neighbours": "6 Cu at a mean 2.71 Å and 8 Al at a mean 2.99 Å", "Voronoi_volume_A3": 15.4}, "guest_off_that_site_A": 0.66, "guest_to_neighbours_A": {"Cu": [2.5, 2.51, 2.53, 2.53], "Al": [2.66, 2.66, 2.68, 2.69, 2.69, 2.69, 2.74]}, "guest_Voronoi_volume_A3": 13.9, "largest_move_of_the_host_A": 0.34, "segregation_energy_eV": -0.5}}, {"form": "in place of Al, 1.2 Å from the plane", "such_places_per_nm2": 2.2, "r²SCAN": {"site_without_the_guest": {"neighbours": "10 Al at a mean 2.89 Å and 4 Cu at a mean 2.63 Å", "Voronoi_volume_A3": 14.7}, "guest_to_neighbours_A": {"Al": [2.5, 2.53, 2.63, 2.64, 2.94, 2.94, 3.02, 3.02, 3.02], "Cu": [2.58, 2.58, 2.68, 2.68]}, "guest_Voronoi_volume_A3": 14.0, "largest_move_of_the_host_A": 0.18, "guest_Bader_charge_e": -0.74, "segregation_energy_eV": -0.49}}, {"form": "in place of Al, 1.3 Å from the plane", "such_places_per_nm2": 2.2, "r²SCAN": {"site_without_the_guest": {"neighbours": "2 Cu at a mean 2.54 Å and 7 Al at a mean 2.81 Å", "Voronoi_volume_A3": 17.2}, "guest_to_neighbours_A": {"Al": [2.48, 2.57, 2.57, 2.62, 2.85, 2.88, 2.92, 2.99], "Cu": [2.5, 2.51]}, "guest_Voronoi_volume_A3": 15.4, "largest_move_of_the_host_A": 0.21, "guest_Bader_charge_e": -1.05, "segregation_energy_eV": -0.48}}, {"form": "in place of Al, 0.4 Å from the plane", "such_places_per_nm2": 2.2, "r²SCAN": {"site_without_the_guest": {"neighbours": "4 Cu at a mean 2.62 Å and 8 Al at a mean 2.97 Å", "Voronoi_volume_A3": 16.2}, "guest_to_neighbours_A": {"Al": [2.52, 2.53, 2.62, 2.65, 2.83, 3.02, 3.11], "Cu": [2.58, 2.6, 2.83, 2.85]}, "guest_Voronoi_volume_A3": 14.9, "largest_move_of_the_host_A": 0.58, "segregation_energy_eV": -0.39}}, {"form": "in place of Al, 2.8 Å from the plane", "such_places_per_nm2": 2.2, "r²SCAN": {"site_without_the_guest": {"neighbours": "4 Cu at a mean 2.50 Å and 8 Al at a mean 2.96 Å", "Voronoi_volume_A3": 15.5}, "guest_off_that_site_A": 0.63, "guest_to_neighbours_A": {"Al": [2.43, 2.5, 2.52, 2.53, 2.53], "Cu": [2.45, 2.45, 2.48, 2.48]}, "guest_Voronoi_volume_A3": 12.8, "largest_move_of_the_host_A": 1.27, "segregation_energy_eV": -0.33}}, {"form": "in place of Al, 1.0 Å from the plane (the roomiest site)", "such_places_per_nm2": 2.2, "r²SCAN": {"site_without_the_guest": {"neighbours": "4 Cu at a mean 2.67 Å and 10 Al at a mean 3.19 Å", "Voronoi_volume_A3": 18.6}, "guest_off_that_site_A": 0.74, "guest_to_neighbours_A": {"Al": [2.51, 2.51, 2.52, 2.77], "Cu": [2.51, 2.52, 2.6, 2.6]}, "guest_Voronoi_volume_A3": 17.3, "largest_move_of_the_host_A": 0.15, "guest_Bader_charge_e": -0.7, "segregation_energy_eV": -0.02}}], "lowest_form": {"segregation_energy_eV": {"r²SCAN": -0.75, "PBEsol": -0.8, "RPBE": -0.65}, "agreement": "The methods agree on the sign. In r²SCAN, PBEsol and RPBE the boundary binds the guest. They span 0.15 eV, or 19% of the largest."}, "cohesion": {"method": "The cell is parted at the weakest cut that was found for the clean boundary (others may be as weak) by 13 Å of vacuum, with a dipole correction, and relaxed. The change in the work of separation is the guest's energy on the faces less that in its lowest form at the boundary (Rice and Wang's measure), so a positive one strengthens it and a negative one embrittles it. This is ideal brittle parting, with no plasticity, and it matters only as far as the guest gathers there. r²SCAN relaxed 9 of the potential's forms on the faces.", "lab_check": "Too few measurements could be compared to pass or fail our changes to cohesion in conducting compounds. r²SCAN had the right sign for 0 of 2 guests that mechanical tests find to strengthen NiAl's boundaries, or for 2 of 2 with the guest left where the cut finds it. No other compound was checked.", "with_the_guest_in_its_lowest_form_on_or_just_under_either_face": {"form": "in place of Al, 0.2 Å beneath the outermost plane of a face that ends in Al and Cu", "r²SCAN": {"site_without_the_guest": {"neighbours": "2 Cu at a mean 2.58 Å and 4 Al at a mean 2.71 Å"}, "guest_off_that_site_A": 0.38, "guest_to_neighbours_A": {"Al": [2.41, 2.43, 2.43, 2.49], "Cu": [2.51, 2.51]}, "largest_move_of_the_host_A": 0.1, "guest_Bader_charge_e": -1.47, "change_in_work_function_eV": 0.05, "segregation_energy_eV": -0.41}, "change_in_work_of_separation_eV_per_guest": {"r²SCAN": 0.34, "PBEsol": 0.4, "RPBE": 0.21}, "at_this_coverage": {"r²SCAN": {"J_m2": 0.06, "percent_of_the_clean_work": 2.8}}, "agreement": "The methods agree on the sign. In r²SCAN, PBEsol and RPBE it raises the work of separation of the boundary. They span 0.19 eV, or 48% of the largest."}, "with_the_guest_left_where_that_cut_finds_it": {"form": "in place of Al, 0.3 Å beneath the outermost plane of a face that ends in Al, though open to the vacuum", "r²SCAN": {"site_without_the_guest": {"neighbours": "2 Cu at a mean 2.51 Å and 4 Al at a mean 2.67 Å"}, "guest_off_that_site_A": 0.36, "guest_to_neighbours_A": {"Al": [2.38, 2.42, 2.42, 2.49], "Cu": [2.48, 2.48]}, "largest_move_of_the_host_A": 0.1, "guest_Bader_charge_e": -1.5, "change_in_work_function_eV": 0.2, "segregation_energy_eV": -0.3}, "change_in_work_of_separation_eV_per_guest": {"r²SCAN": 0.45, "PBEsol": 0.42, "RPBE": 0.26}, "at_this_coverage": {"r²SCAN": {"J_m2": 0.08, "percent_of_the_clean_work": 3.7}}, "agreement": "The methods agree on the sign. In r²SCAN, PBEsol and RPBE it raises the work of this parting, which isn't the easiest. They span 0.19 eV, or 42% of the largest."}}, "structure": {"about": "The lowest form at the boundary, relaxed in r²SCAN, in Å, from the guest outwards. The boundary is normal to z.", "cell": [[9.599, 0.0, 0.0], [-2.4, 9.489, 0.0], [0.0, 0.0, 26.826]], "atoms": "Cu 0.00 0.00 0.00; Cu -1.22 -1.70 1.18; Cu 1.22 -1.70 1.18; Cu -1.23 1.85 -0.96; Cu 1.23 1.85 -0.96; Al 0.00 0.16 -2.59; Al 2.34 0.66 1.06; Al -2.34 0.66 1.06; Al 0.01 -0.02 2.67; Al 2.30 -0.78 -1.14; Al -2.31 -0.77 -1.14; Al 0.00 2.44 1.21; Al -0.01 -2.93 -0.61; Cu 1.19 -2.16 -2.86; Cu -1.20 -2.17 -2.86; Cu -3.58 1.83 -0.96; Cu 3.58 -1.68 1.18; Cu -3.58 -1.69 1.17; Cu 3.58 1.83 -0.95; Al 0.00 3.22 -2.64; Al 0.01 -3.23 2.73; Al -2.40 -1.40 3.38; Al 2.41 -1.40 3.39; Al -2.39 1.92 -3.22; Al 2.40 1.92 -3.21; Al 2.41 3.73 0.45; Al -2.39 3.78 0.40; Al -2.39 1.88 3.34; Al 2.41 1.88 3.34; Al -2.39 -3.92 1.20; Al 2.40 -3.92 1.20; Al 4.80 -0.07 -0.08; Al 2.36 -3.95 -1.49; Al -2.39 -3.95 -1.49; Cu -1.18 0.27 4.88; Cu 3.60 -2.14 -2.80; Cu 1.21 0.28 4.88; Al -2.39 -0.51 -4.41; Al 2.40 -0.50 -4.41; Cu -3.61 -2.14 -2.80; Cu -1.19 4.03 2.80; Cu 1.21 4.03 2.81; Al 0.00 1.33 -5.03; Al 0.01 2.54 4.54; Al 0.00 -4.43 -3.11; Al 0.00 -1.86 -5.09; Al -4.79 0.01 2.70; Al 0.02 -1.98 5.13; Al -4.79 2.42 1.25; Al -4.80 0.17 -2.74; Al 4.79 -3.07 -0.56; Cu -3.58 0.28 4.89; Cu -3.59 4.03 2.80; Cu 3.62 0.27 4.89; Cu 3.61 4.04 2.81; Cu -1.20 3.56 -4.81; Cu 1.20 3.57 -4.80; Al -2.40 -3.67 -4.52; Al 2.40 -3.68 -4.52; Al -4.80 3.22 -2.64; Al -2.38 -3.86 4.47; Al 2.42 -3.86 4.47; Al 4.80 -3.24 2.73; Cu -1.19 -0.21 -6.66; Cu 1.21 -0.22 -6.66; Cu 3.59 3.57 -4.80; Cu -3.59 3.57 -4.80; Al -2.38 -1.31 6.49; Al 2.42 -1.31 6.49; Al -4.79 2.54 4.54; Al -2.37 1.94 6.38; Al 2.43 1.94 6.38; Al -2.38 4.33 5.11; Al 2.42 4.33 5.11; Al 0.03 0.51 7.11; Al -4.80 1.37 -5.10; Al 2.39 2.01 -6.43; Al -2.39 2.01 -6.44; Al 4.80 -1.85 -5.07; Al 4.79 -4.41 -3.12; Al 4.82 -1.97 5.13; Cu -3.59 -0.22 -6.67; Cu 3.61 -0.22 -6.67; Al 0.01 -4.27 -6.30; Cu -1.17 -3.54 6.74; Cu 1.23 -3.54 6.73; Al -2.39 -2.45 -6.91; Al 2.41 -2.45 -6.91; Al 0.04 3.72 6.96; Al 0.01 3.79 -7.03; Cu -3.57 -3.54 6.73; Al 0.02 1.40 -8.29; Cu 3.63 -3.54 6.74; Al 0.01 -1.78 -8.27; Al 0.04 -1.90 8.32; Al -4.77 0.51 7.11; Cu -1.16 2.16 8.60; Cu 1.23 2.16 8.60; Al 4.81 -4.27 -6.29; Al -2.36 -0.09 8.88; Al 2.44 -0.09 8.88; Al -4.76 3.72 6.97; Al -2.38 0.09 -8.93; Al 2.42 0.10 -8.93; Al -4.80 3.80 -7.03; Cu -1.18 -4.03 -8.52; Cu 1.21 -4.03 -8.52; Cu -3.57 2.16 8.60; Cu 3.64 2.16 8.60; Al -4.78 1.40 -8.29; Al -2.37 4.37 8.31; Al 2.43 4.37 8.31; Al -2.38 3.19 -8.86; Al 2.42 3.19 -8.86; Al 4.82 -1.78 -8.27; Al 4.84 -1.90 8.32; Al -2.37 -3.24 8.99; Al 2.43 -3.25 8.99; Cu -3.59 -4.03 -8.52; Cu 3.62 -4.03 -8.52; Al 0.04 0.67 10.29; Al -2.37 -2.36 -10.02; Al 2.43 -2.36 -10.02; Al 0.03 -0.53 -10.68; Al 0.02 3.84 -10.05; Cu -1.15 -1.60 10.59; Cu 1.23 -1.60 10.59; Cu -1.17 1.69 -10.60; Cu 1.23 1.69 -10.60; Al 0.04 3.81 10.18; Cu -3.57 -1.60 10.59; Al -2.36 2.53 10.76; Cu -3.57 1.69 -10.60; Cu 3.64 -1.60 10.59; Al 2.43 2.53 10.76; Cu 3.63 1.69 -10.60; Al 0.02 -3.76 -10.70; Al -4.76 0.67 10.29; Al 0.04 -3.92 10.67; Al 4.83 -0.53 -10.68; Al -4.78 3.84 -10.05; Al -4.76 3.81 10.18; Al -2.36 0.21 11.91; Al 2.44 0.21 11.91; Al 4.83 -3.76 -10.70; Al 4.84 -3.92 10.67; Al -2.36 0.16 -12.22; Al 2.44 0.16 -12.22; Cu -1.18 -2.07 -12.24; Cu 1.26 -2.07 -12.24; Al -2.36 -3.06 12.20; Al 2.44 -3.06 12.20; Al -2.36 3.30 -12.15; Al 2.44 3.30 -12.15; Al 0.04 -0.70 12.85; Cu -3.54 -2.07 -12.24; Cu 3.61 -2.07 -12.24; Cu -1.14 3.91 12.46; Cu 1.21 3.91 12.46; Al 0.04 1.98 -12.97; Al -2.36 -4.42 -12.32; Al 2.44 -4.42 -12.32; Cu -3.59 3.91 12.46; Cu 3.66 3.91 12.46; Al 4.84 -0.70 12.85; Al 0.04 -3.70 13.35; Al -4.76 1.98 -12.97; Al 4.84 -3.70 13.35"}, "run_times": ["relaxations with the learned potential PET-MAD, which propose the guest's sites, 3 runs (96 to 168 atoms): 45 to 625 s each on 16 vCPUs (AMD EPYC, Intel Xeon).", "r²SCAN relaxation, 28 runs (96 to 168 atoms): 84 to 450 s each on 8 vCPUs (AMD EPYC, Intel Xeon).", "r²SCAN single point, with a search for lower electronic states, in the DFT code, 2 runs (96 atoms): 331 to 375 s each on 8 vCPUs (AMD EPYC).", "PBEsol stresses of the perfect crystal, for its lattice, in the DFT code (6 atoms): 51 s on 16 vCPUs (AMD EPYC).", "PBEsol single point, with a search for lower electronic states, in the DFT code, 2 runs (96 atoms): 153 to 158 s each on 8 vCPUs (AMD EPYC).", "RPBE stresses of the perfect crystal, for its lattice, in the DFT code (6 atoms): 49 s on 16 vCPUs (AMD EPYC).", "RPBE single point, with a search for lower electronic states, in the DFT code, 2 runs (96 atoms): 137 to 138 s each on 8 vCPUs (AMD EPYC).", "r²SCAN single point, with a search for lower electronic states, in the DFT code, 12 runs (168 atoms): 27 to 46 s each on one H200.", "PBEsol single point, with a search for lower electronic states, in the DFT code, 4 runs (168 atoms): 17 to 25 s each on one H200.", "PBEsol single point, with a search for lower electronic states, in the DFT code (168 atoms): 19 s on one H100.", "RPBE single point, with a search for lower electronic states, in the DFT code, 3 runs (168 atoms): 19 to 25 s each on one H200.", "RPBE single point, with a search for lower electronic states, in the DFT code, 2 runs (168 atoms): 23 s each on one H100."]}